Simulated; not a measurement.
{"formula": "Pr5Zr3Ni16As12", "space_group": "P-62m", "property": "orbital make-up of the electronic states", "method": {"name": "r²SCAN, with Löwdin's projections of the states", "program": "our DFT code", "known_error": "In our tests on 61 crystals, our DFT code and VASP agreed within 0.05 eV on a centre and 1 point on a share nine times in ten, but another choice of orbitals often changes a share by 10 to 60% of itself, and typically moves a centre by 0.1 eV, or by 0.3 for an early metal's d and 0.7 for a metal's p."}, "notes": ["Our DFT code projects the states on free atoms' orbitals, made orthogonal by Löwdin's method, and our own script averages over energy, so counts and shares are approximate.", "A shell's centre is the mean energy of the middle 80% of its filled states, over all its element's atoms, and its marks are the means around their 10% and 90% points. Its count includes its share of the bonds, so a formally empty shell has one too.", "Energies are from the Fermi level, and states are counted down to −12 eV, or −17 for Pr 5d, Zr 4d, As 4s and As 4p. A shell may have gaps between its marks, so its centre is a mean and needn't be a level. Weight in a distant band can pull a mark far out, and the centre too.", "Densities of states are of both spins, and are converged to about 5%, except beside narrow peaks and in dips. Those at the Fermi level are averaged over about 0.1 eV, so beside a steep edge they take in its tail.", "The rest of the states lies in shells that aren't named, such as most elements' outer s, or in no orbital, as between the atoms. Most metals' empty p shells aren't projected on, so their neighbours' counts and shares take in part of that weight.", "The d shell of Pr is wide enough to take in part of the neighbours' states, so its weight in the filled states and at the Fermi level can be too high.", "The remaining notes are on the crystal's structure and ground state.", "Pr is calculated as trivalent, with its 4f electrons held in the core, so their moment and levels are left out. Its PAW file is pslibrary's, regenerated with an added f projector that was set by agreement with VASP."], "structure": {"cell": {"a": 12.789, "c": 4.009}, "sites": [["Pr", "2c", "1/3", "2/3", 0], ["Pr", "3g", 0.1902, 0, 0.5], ["Zr", "3f", 0.5741, 0, 0], ["Ni", "1a", 0, 0, 0], ["Ni", "3g", 0.7249, 0, 0.5], ["Ni", "6j", 0.1877, 0.808, 0], ["Ni", "6k", 0.1179, 0.488, 0.5], ["As", "3f", 0.3663, 0, 0], ["As", "3f", 0.8196, 0, 0], ["As", "6k", 0.1727, 0.7004, 0.5]], "relaxed_in": "r²SCAN", "starting_structure": "a calculated one from the Materials Project"}, "values": {"filled_shells": {"Pr 5d": {"electrons_per_atom": 2.4, "centre_eV": -3.06, "lower_mark_eV": null, "upper_mark_eV": -0.6}, "Zr 4d": {"electrons_per_atom": 3.2, "centre_eV": -3.04, "lower_mark_eV": null, "upper_mark_eV": -0.6}, "Ni 3d": {"electrons_per_atom": 8.9, "centre_eV": -2.0, "lower_mark_eV": -3.7, "upper_mark_eV": -0.8}, "As 4s": {"electrons_per_atom": 1.5, "centre_eV": -12.19, "lower_mark_eV": -12.8, "upper_mark_eV": -9.4}, "As 4p": {"electrons_per_atom": 3.8, "centre_eV": -4.49, "lower_mark_eV": -6.3, "upper_mark_eV": -1.7}}, "states_at_the_fermi_level_per_eV_per_atom": 0.5, "mean_states_per_eV_per_atom_in_ranges_from_the_fermi_level": {"−1.5 to 0 eV": 0.94, "−0.3 to 0 eV": 0.42, "0 to 0.3 eV": 0.5, "0 to 1.5 eV": 0.36}, "shares_at_the_fermi_level_percent": {"Ni 3d": 58, "As 4p": 19, "Zr 4d": 11, "Pr 5d": 8, "As 4s": 1, "the rest": 4}, "states_at_the_fermi_level_per_eV_per_atom_of_its_element": {"Pr 5d": 0.27, "Zr 4d": 0.66, "Ni 3d": 0.66, "As 4s": 0.011, "As 4p": 0.28}}, "ground_state": {"method": "r²SCAN", "program": "our DFT code", "energy_above_hull_meV_per_atom": 0, "magnetic_order_without_4f_moments": "none"}, "notes_on_the_results": {"notes": ["Part of Pr 5d lies far down, among the s bands, which pull its lower mark down to −9.0 eV, so that isn't given as a value.", "Part of Zr 4d lies far down, among the s bands, which pull its lower mark down to −7.9 eV, so that isn't given as a value.", "Within 1.5 eV of the Fermi level the density of states, per eV and atom and averaged over about 0.1 eV, is highest (2.10) at the lower end of that range. Within 1.5 eV of the Fermi level it is lowest (0.18) at +0.90 eV."]}, "run_times": {"this_property": ["Our DFT code, r²SCAN single point with density of states (36 atoms, 144 k-points, 576-point k-mesh for the density of states): 3.3 min on 16 vCPUs (AMD EPYC)."]}}